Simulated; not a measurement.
{"formula": "Zr2Fe3Co", "space_group": "R-3m", "property": "relaxed structure and formation energy", "method": {"name": "r²SCAN", "program": "dft", "known_error": "On magnetic metals in our tests, it missed measured formation enthalpies by 0.08 eV per atom and volumes by 2% on average. Its competing phases and elements may have used any of our builds. Put on one zero, their energies agreed within 0.13 meV per atom in nine of ten, but about one magnetic run in fifty ended in another state."}, "notes": ["A learned potential took the relaxation's first steps, and DFT finished it. No distortion of lower symmetry was looked for, except any that an order of spins or orbitals brings, so the crystal may be unstable against one.", "The hull is built from a list of measured and predicted phases of these elements, in the same method. Most of those were relaxed by a learned potential and then loosely by DFT, which in a few left the potential's cell as it was.", "In our tests the cohesive energies of 22 transition metals missed by 0.4 eV per atom on average, and a compound carries its elements' errors in proportion.", "The states at the Fermi level are averaged over about 0.1 eV.", "The formation energy is relative to ω-Zr (lower in r²SCAN than its usual form), ferromagnetic bcc Fe and ferromagnetic fcc Co (lower in r²SCAN than its usual form).", "Our list of phases has no other structure of this formula, so none was compared.", "r²SCAN puts the magnetic metals Cr, Fe and Co too low in energy beside many of their compounds, so one that has been made can seem unstable, most of all where that element is among its competing phases. In our tests, the formation energies of CoSb, Co₂P, Zr₂Co, HfCo₂, FeGe, FeSi and Cr₃Si lay about 0.1 to 0.2 eV per atom above measured ones, but those of Pt's alloys with Cr or Fe (CrPt₃, FePt, FePt₃ and Fe₃Pt) lay about as far below.", "r²SCAN can give a metal moments that are too large, or that the real one lacks, and can choose the wrong order."], "values": {"formation_energy_eV_per_atom": -0.204, "energy_above_hull_meV_per_atom": 24, "cohesive_energy_eV_per_atom": 5.22, "band_gap_eV": 0.0, "states_at_fermi_level_per_eV_per_atom": 0.7, "unenhanced_sommerfeld_coefficient_mJ_per_K2_per_mol_of_atoms": 1.64, "density_g_per_cm3": 7.66, "volume_Å3_per_atom": 14.78, "magnetic_order": "ferrimagnetic", "kind_of_order_is_decided_in_this_method": true, "net_moment_μB_per_formula_unit": 7.0, "dimensions_of_bonding": 3, "is_polar": false, "nearest_neighbours_Å": {"Fe–Co": 2.5, "Zr–Fe": 2.92}, "neighbours": {"Zr": "9 Fe (3 at 2.92 and 6 at 2.94 Å), 3 Co at 2.94 Å and 4 Zr (1 at 3.06 and 3 at 3.07 Å)", "Fe": "2 Co at 2.50 Å, 4 Fe at 2.51 Å and 6 Zr (2 at 2.92 and 4 at 2.94 Å) [icosahedron]", "Co": "6 Fe at 2.50 Å and 6 Zr at 2.94 Å [icosahedron]"}, "lowest_mixture_of_other_formulas": [{"formula": "ZrFe2", "space_group": "Fd-3m", "share_of_atoms": 0.667, "formation_energy_eV_per_atom": -0.199, "structure_is_from": "the Materials Project"}, {"formula": "ZrCo", "space_group": "Pm-3m", "share_of_atoms": 0.222, "formation_energy_eV_per_atom": -0.318, "structure_is_from": "the Materials Project"}, {"formula": "FeCo", "space_group": "Pm-3m", "share_of_atoms": 0.111, "formation_energy_eV_per_atom": -0.219, "structure_is_from": "the Materials Project"}], "energy_above_that_mixture_meV_per_atom": 24}, "structure": {"cell": {"a": 5.02, "c": 12.193}, "sites": [["Zr", "6c", 0, 0, 0.3747], ["Fe", "9d", 0.5, 0, 0.5], ["Co", "3a", 0, 0, 0]], "relaxed_in": "r²SCAN", "before_relaxation": {"source": "a calculated one from the Alexandria database", "space_group": "R-3m", "cell": {"a": 4.939, "c": 12.264}, "sites": [["Zr", "6c", 0, 0, 0.3751], ["Fe", "9d", 0.5, 0, 0.5], ["Co", "3a", 0, 0, 0]]}}, "notes_on_the_results": {"notes": ["The relaxed crystal is itself among the listed phases, one from Alexandria."]}, "run_times": {"relaxation_and_ground_state": ["The learned potential PET-OMat, first guess at the structure, which DFT may not use (6 atoms): 9 s on 4 vCPUs (AMD EPYC).", "r²SCAN single point, 2 runs (6 atoms, spin-polarised): 13 s (5×5×5 k-mesh) and 25 s (8×8×8 k-mesh, light settings) on 4 vCPUs (AMD EPYC).", "r²SCAN relaxation, 4 runs (spin-polarised): from 10 s (6 atoms, 432 k-points, 6 steps) to 39 s (6 atoms, 432 k-points, 10 steps) on 16 vCPUs, summing to 96 s.", "r²SCAN single point, 8 runs: from 10 s (6 atoms, 8×8×8 k-mesh, light settings) to 41 s (12 atoms, 256 k-points, spin-polarised, light settings) on 4 vCPUs (AMD EPYC), summing to 2.8 min.", "r²SCAN single point, 6 runs (12 atoms, spin-polarised): from 16 s (500 k-points) to 34 s (256 k-points, light settings) on 16 vCPUs (AMD EPYC), summing to 2.4 min.", "r²SCAN single point with band energies (6 atoms, 1,024 k-points, bands at 247 k-points, spin-polarised): 13 s on 16 vCPUs (AMD EPYC).", "Together these used 81 vCPU-minutes."]}}